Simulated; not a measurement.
{"formula": "CrPTe", "space_group": "P2_13", "property": "band gap and magnetic moments under pressure", "method": {"name": "r²SCAN, from cells of slightly less and more volume with the shape and atoms relaxed, at 0 K", "program": "dft", "known_error": "In our tests of r²SCAN on nine mostly stiff crystals without moments, the gap's dE/d ln V was on average 1.0 eV from the measured one and its dE/dP 7 meV per GPa, though a soft crystal's error per GPa can be many times that, and those tests say nothing of a magnet's slopes."}, "notes": ["The slopes leave out spin–orbit coupling, which can change them.", "The remaining notes are on the crystal's structure and ground state.", "r²SCAN can choose the wrong magnetic order, or give one to a crystal that really has none."], "caution": "The crystal's structure or ground state is in some doubt; see the notes after the results.", "values": {"gap_slope_with_pressure_meV_per_GPa": 29.3, "gap_slope_with_log_volume_eV": -2.45, "least_direct_gap_slope_with_log_volume_eV": -2.55, "log_moment_slope_with_log_volume": 0.55, "hydrostatic_bulk_modulus_GPa": 83.6}, "structure": {"cell": {"a": 6.247}, "sites": [["Cr", "4a", 0.024, 0.024, 0.024], ["P", "4a", 0.6148, 0.6148, 0.6148], ["Te", "4a", 0.3833, 0.3833, 0.3833]], "relaxed_in": "r²SCAN", "starting_structure": "a guess, made by putting other elements into a known structure and scaling its cell"}, "ground_state": {"method": "r²SCAN", "program": "dft", "energy_above_hull_meV_per_atom": 61, "band_gap_eV": 0.96, "band_gap_with_spin_orbit_eV": 0.91, "magnetic_order": "ferromagnetic"}, "notes_on_the_results": {"notes": ["With 2% less and more volume (steps of 0.02 in ln V), and the shape and atoms relaxed, in the same magnetic order, the pressure changes by +1.75 and −1.59 GPa, which is a bulk modulus of 83.6 GPa.", "The r²SCAN gap changes by +49 meV when squeezed and by −49 meV when stretched, so dE/d ln V is −2.45 eV and dE/dP is 29.3 meV per GPa.", "The least direct gap changes by +51 meV when squeezed and by −51 meV when stretched, so its dE/d ln V is −2.55 eV and its dE/dP is 30.5 meV per GPa.", "The integral of the spin density's size, which is 1.23 μB per atom, changes by −1.07% when squeezed and by +1.11% when stretched, so d ln m/d ln V is 0.55. The net moment doesn't change.", "The remaining notes are on the crystal's structure and ground state.", "Without a U, the gap in r²SCAN of a compound with moments on an open d shell can be several times too narrow."]}, "run_times": {"this_property": ["r²SCAN relaxation in a fixed cell, 3 runs (12 atoms, 250 k-points, spin-polarised): from 18 s (3 steps) to 24 s (4 steps) on 16 vCPUs (AMD EPYC), summing to 65 s.", "r²SCAN single point with band energies, 3 runs (12 atoms, 250 k-points, bands at 35 k-points, spin-polarised): 14 to 15 s each on 16 vCPUs (AMD EPYC), summing to 44 s.", "Together these used 29 vCPU-minutes."]}}